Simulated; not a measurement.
{"formula": "C5H4NBr3", "space_group": "C2/m", "property": "band gap under pressure", "method": {"name": "r²SCAN+rVV10, from cells of slightly less and more volume with the shape and atoms relaxed, at 0 K", "program": "dft", "known_error": "In our tests of r²SCAN on nine mostly stiff crystals without moments, the gap's dE/d ln V was on average 1.0 eV from the measured one and its dE/dP 7 meV per GPa, though a soft crystal's error per GPa can be many times that."}, "notes": ["Its molecules, chains or layers are only weakly bound to one another, so the modulus, and any slope per GPa, is rough.", "The remaining notes are on the crystal's structure and ground state.", "In a crystal of molecules, the gap in r²SCAN+rVV10 was typically 35 to 45% narrower than by G₀W₀ in our tests."], "caution": "Some of these results are doubtful; see the notes after them.", "values": {"gap_slope_with_pressure_meV_per_GPa": -96.0, "gap_slope_with_log_volume_eV": 1.17, "least_direct_gap_slope_with_log_volume_eV": 0.62, "hydrostatic_bulk_modulus_GPa": 12.2}, "structure": {"cell": {"a": 11.557, "b": 6.755, "c": 10.412, "beta": 93.87}, "sites": [["C", "4i", 0.0902, 0, 0.258], ["C", "4i", 0.1416, 0, 0.1419], ["C", "4i", 0.1587, 0, 0.3721], ["C", "4i", 0.2621, 0, 0.1434], ["C", "4i", 0.3285, 0, 0.2585], ["H", "4i", 0.0905, 0, 0.051], ["H", "4i", 0.1255, 0, 0.4667], ["H", "4i", 0.3213, 0, 0.4576], ["H", "4i", 0.4227, 0, 0.2678], ["N", "4i", 0.2737, 0, 0.3679], ["Br", "4i", 0.0722, 0, 0.7352], ["Br", "4i", 0.3335, 0, 0.9863], ["Br", "4i", 0.3606, 0, 0.6612]], "relaxed_in": "r²SCAN+rVV10", "starting_structure": "a measured one from the Crystallography Open Database"}, "ground_state": {"method": "r²SCAN+rVV10", "program": "dft", "energy_above_hull_meV_per_atom": 248, "band_gap_eV": 2.44, "magnetic_order": "none"}, "notes_on_the_results": {"notes": ["With 2% less and more volume (steps of 0.02 in ln V), and the shape and atoms relaxed, the pressure changes by +0.24 and −0.25 GPa, which is a bulk modulus of 12.2 GPa. Each 1% of volume changes a by 0.39%, b by 0.53% and c by 0.12%, and the angles too.", "The r²SCAN+rVV10 gap changes by −25 meV when squeezed and by +22 meV when stretched, so dE/d ln V is 1.17 eV and dE/dP is −96.0 meV per GPa.", "The least direct gap changes by −11 meV when squeezed and by +14 meV when stretched, so its dE/d ln V is 0.62 eV and its dE/dP is −50.8 meV per GPa.", "Its elastic constants didn't settle whether the structure is mechanically stable, and these results are for it with its symmetry kept.", "A slope of under 1 eV in the volume is within the method's error, so even its sign is unsure."]}, "run_times": {"this_property": ["r²SCAN+rVV10 relaxation in a fixed cell, 9 runs (26 atoms, 96 k-points): from 16 s (1 step) to 56 s (7 steps) on 16 vCPUs (Intel Xeon), summing to 4.3 min.", "r²SCAN+rVV10 single point with band energies, 3 runs (26 atoms, 24 k-points, bands at 30 k-points): 8 to 15 s each on 16 vCPUs (Intel Xeon), summing to 34 s.", "Together these used 78 vCPU-minutes."]}}